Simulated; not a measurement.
{"series": "recombinative desorption, as the crystal changes (reaction: H* + H* → H₂(g); face: (001)-2×1; cover of the other sites: H; strain: that of growth on Ge; at neighbouring atoms of two dimers in one row (Ge–H and Ge–H))", "what_changes": "the crystal", "about": "These values are gathered from the members' own records, and the series may have further members that aren't given here. A pair of members is compared in the methods that have both. The methods disagree on it if two put it in opposite orders, each by more than any stated margin, and it's otherwise too close to tell if one is within that margin. Signs are counted likewise. A percentage is null where the mean size is within the margin. Agreement between methods doesn't show that they're right.", "quantities": [{"quantity": "the barrier from the lowest earlier minimum on the surface to the saddle, in eV", "methods_and_checks": [{"for": ["Ge"], "about": "Plane-wave PAW DFT on slabs in the DFT code, with no zero-point terms. A learned potential proposed the structures, r²SCAN+rVV10 converged them, and any other method is a single point on those. This sort of step missed our check against measurements. Against 6 measured barriers to the desorption of H₂ from Si, Ge and diamond, and of HCl and HBr from Ge, with zero-point terms added and the lowest of our mechanisms for each, r²SCAN+rVV10 was off by 0.33 eV on average (15% of their mean size), and too high in 4. On the same structures the error was 0.34 eV (15%) in HSE06-D3(BJ), 0.43 eV (19%) in rev-vdW-DF2, 0.49 eV (21%) in RPBE. Of 8 differences over 0.3 eV between those cases, r²SCAN+rVV10 had the right sign in 8, and was off by 0.63 eV (39%) on average. Most of the references rest on desorption peaks with an assumed prefactor, and are uncertain by about 15%. The largest misses, on diamond, are each for one mechanism. RPBE has no dispersion term, so can put a state that dispersion binds, as it does a large adsorbed molecule, far too high. The methods' agreement is therefore also counted without it. A value “on a cluster” is a hybrid's on the slab, corrected to the named method on a cluster that is cut from it, and so isn't independent of that hybrid's."}, {"for": ["Ge₀.₈₇₅Sn₀.₁₂₅"], "about": "Plane-wave PAW DFT on slabs in the DFT code, with no zero-point terms. A learned potential proposed the structures, r²SCAN+rVV10 converged them, and any other method is a single point on those. This sort of step missed our check against measurements. Against 6 measured barriers to the desorption of H₂ from Si, Ge and diamond, and of HCl and HBr from Ge, with zero-point terms added and the lowest of our mechanisms for each, r²SCAN+rVV10 was off by 0.33 eV on average (15% of their mean size), and too high in 4. On the same structures the error was 0.34 eV (15%) in HSE06-D3(BJ), 0.43 eV (19%) in rev-vdW-DF2, 0.49 eV (21%) in RPBE. Of 8 differences over 0.3 eV between those cases, r²SCAN+rVV10 had the right sign in 8, and was off by 0.63 eV (39%) on average. Most of the references rest on desorption peaks with an assumed prefactor, and are uncertain by about 15%. The largest misses, on diamond, are each for one mechanism. RPBE has no dispersion term, so can put a state that dispersion binds, as it does a large adsorbed molecule, far too high. The methods' agreement is therefore also counted without it."}], "members": [{"member": "Ge", "r²SCAN+rVV10": 1.66, "HSE06-D3(BJ)": 1.72, "rev-vdW-DF2": 1.33, "RPBE": 1.4, "ωB97M-V on a cluster": 2.23}, {"member": "Ge₀.₈₇₅Sn₀.₁₂₅", "r²SCAN+rVV10": 1.49, "HSE06-D3(BJ)": 1.52, "rev-vdW-DF2": 1.1, "RPBE": 1.13}], "agreement": {"margin": 0.03, "all methods but RPBE and ωB97M-V on a cluster": {"on_each_member's_sign": {"agree": 2, "disagree": 0}, "on_each_pair's_order": {"agree": 1, "disagree": 0}}, "all methods": {"on_each_member's_sign": {"agree": 2, "disagree": 0}, "on_each_pair's_order": {"agree": 1, "disagree": 0}}, "HSE06-D3(BJ) against r²SCAN+rVV10": {"on_each_member's_sign": {"agree": 2, "disagree": 0}, "on_each_pair's_order": {"agree": 1, "disagree": 0}, "mean_difference": 0.045, "mean_absolute_difference_as_percent_of_the_mean_size": 2.9, "mean_absolute_difference_in_changes_between_members_as_percent_of_their_mean_size": 17.6}, "rev-vdW-DF2 against r²SCAN+rVV10": {"on_each_member's_sign": {"agree": 2, "disagree": 0}, "on_each_pair's_order": {"agree": 1, "disagree": 0}, "mean_difference": -0.36, "mean_absolute_difference_as_percent_of_the_mean_size": 22.9, "mean_absolute_difference_in_changes_between_members_as_percent_of_their_mean_size": 35.3}, "RPBE against r²SCAN+rVV10": {"on_each_member's_sign": {"agree": 2, "disagree": 0}, "on_each_pair's_order": {"agree": 1, "disagree": 0}, "mean_difference": -0.31, "mean_absolute_difference_as_percent_of_the_mean_size": 19.7, "mean_absolute_difference_in_changes_between_members_as_percent_of_their_mean_size": 58.8}}}, {"quantity": "the largest rise on the whole way from the reactants to the products, any desorption included, in eV", "methods_and_checks": [{"for": ["Ge"], "about": "Plane-wave PAW DFT on slabs in the DFT code, with no zero-point terms. A learned potential proposed the structures, r²SCAN+rVV10 converged them, and any other method is a single point on those. This sort of step missed our check against measurements. Against 6 measured barriers to the desorption of H₂ from Si, Ge and diamond, and of HCl and HBr from Ge, with zero-point terms added and the lowest of our mechanisms for each, r²SCAN+rVV10 was off by 0.33 eV on average (15% of their mean size), and too high in 4. On the same structures the error was 0.34 eV (15%) in HSE06-D3(BJ), 0.43 eV (19%) in rev-vdW-DF2, 0.49 eV (21%) in RPBE. Of 8 differences over 0.3 eV between those cases, r²SCAN+rVV10 had the right sign in 8, and was off by 0.63 eV (39%) on average. Most of the references rest on desorption peaks with an assumed prefactor, and are uncertain by about 15%. The largest misses, on diamond, are each for one mechanism. RPBE has no dispersion term, so can put a state that dispersion binds, as it does a large adsorbed molecule, far too high. The methods' agreement is therefore also counted without it. A value “on a cluster” is a hybrid's on the slab, corrected to the named method on a cluster that is cut from it, and so isn't independent of that hybrid's."}, {"for": ["Ge₀.₈₇₅Sn₀.₁₂₅"], "about": "Plane-wave PAW DFT on slabs in the DFT code, with no zero-point terms. A learned potential proposed the structures, r²SCAN+rVV10 converged them, and any other method is a single point on those. This sort of step missed our check against measurements. Against 6 measured barriers to the desorption of H₂ from Si, Ge and diamond, and of HCl and HBr from Ge, with zero-point terms added and the lowest of our mechanisms for each, r²SCAN+rVV10 was off by 0.33 eV on average (15% of their mean size), and too high in 4. On the same structures the error was 0.34 eV (15%) in HSE06-D3(BJ), 0.43 eV (19%) in rev-vdW-DF2, 0.49 eV (21%) in RPBE. Of 8 differences over 0.3 eV between those cases, r²SCAN+rVV10 had the right sign in 8, and was off by 0.63 eV (39%) on average. Most of the references rest on desorption peaks with an assumed prefactor, and are uncertain by about 15%. The largest misses, on diamond, are each for one mechanism. RPBE has no dispersion term, so can put a state that dispersion binds, as it does a large adsorbed molecule, far too high. The methods' agreement is therefore also counted without it."}], "members": [{"member": "Ge", "r²SCAN+rVV10": 1.66, "HSE06-D3(BJ)": 1.72, "rev-vdW-DF2": 1.33, "RPBE": 1.4, "ωB97M-V on a cluster": 2.23}, {"member": "Ge₀.₈₇₅Sn₀.₁₂₅", "r²SCAN+rVV10": 1.49, "HSE06-D3(BJ)": 1.52, "rev-vdW-DF2": 1.1, "RPBE": 1.13}], "agreement": {"margin": 0.03, "all methods but RPBE and ωB97M-V on a cluster": {"on_each_member's_sign": {"agree": 2, "disagree": 0}, "on_each_pair's_order": {"agree": 1, "disagree": 0}}, "all methods": {"on_each_member's_sign": {"agree": 2, "disagree": 0}, "on_each_pair's_order": {"agree": 1, "disagree": 0}}, "HSE06-D3(BJ) against r²SCAN+rVV10": {"on_each_member's_sign": {"agree": 2, "disagree": 0}, "on_each_pair's_order": {"agree": 1, "disagree": 0}, "mean_difference": 0.045, "mean_absolute_difference_as_percent_of_the_mean_size": 2.9, "mean_absolute_difference_in_changes_between_members_as_percent_of_their_mean_size": 17.6}, "rev-vdW-DF2 against r²SCAN+rVV10": {"on_each_member's_sign": {"agree": 2, "disagree": 0}, "on_each_pair's_order": {"agree": 1, "disagree": 0}, "mean_difference": -0.36, "mean_absolute_difference_as_percent_of_the_mean_size": 22.9, "mean_absolute_difference_in_changes_between_members_as_percent_of_their_mean_size": 35.3}, "RPBE against r²SCAN+rVV10": {"on_each_member's_sign": {"agree": 2, "disagree": 0}, "on_each_pair's_order": {"agree": 1, "disagree": 0}, "mean_difference": -0.31, "mean_absolute_difference_as_percent_of_the_mean_size": 19.7, "mean_absolute_difference_in_changes_between_members_as_percent_of_their_mean_size": 58.8}}}, {"quantity": "the reaction energy, in eV", "methods_and_checks": [{"for": ["Ge"], "about": "Plane-wave PAW DFT on slabs in the DFT code, with no zero-point terms. A learned potential proposed the structures, r²SCAN+rVV10 converged them, and any other method is a single point on those. This sort of step missed our check against measurements. Against 6 measured barriers to the desorption of H₂ from Si, Ge and diamond, and of HCl and HBr from Ge, with zero-point terms added and the lowest of our mechanisms for each, r²SCAN+rVV10 was off by 0.33 eV on average (15% of their mean size), and too high in 4. On the same structures the error was 0.34 eV (15%) in HSE06-D3(BJ), 0.43 eV (19%) in rev-vdW-DF2, 0.49 eV (21%) in RPBE. Of 8 differences over 0.3 eV between those cases, r²SCAN+rVV10 had the right sign in 8, and was off by 0.63 eV (39%) on average. Most of the references rest on desorption peaks with an assumed prefactor, and are uncertain by about 15%. The largest misses, on diamond, are each for one mechanism. RPBE has no dispersion term, so can put a state that dispersion binds, as it does a large adsorbed molecule, far too high. The methods' agreement is therefore also counted without it. A value “on a cluster” is a hybrid's on the slab, corrected to the named method on a cluster that is cut from it, and so isn't independent of that hybrid's."}, {"for": ["Ge₀.₈₇₅Sn₀.₁₂₅"], "about": "Plane-wave PAW DFT on slabs in the DFT code, with no zero-point terms. A learned potential proposed the structures, r²SCAN+rVV10 converged them, and any other method is a single point on those. This sort of step missed our check against measurements. Against 6 measured barriers to the desorption of H₂ from Si, Ge and diamond, and of HCl and HBr from Ge, with zero-point terms added and the lowest of our mechanisms for each, r²SCAN+rVV10 was off by 0.33 eV on average (15% of their mean size), and too high in 4. On the same structures the error was 0.34 eV (15%) in HSE06-D3(BJ), 0.43 eV (19%) in rev-vdW-DF2, 0.49 eV (21%) in RPBE. Of 8 differences over 0.3 eV between those cases, r²SCAN+rVV10 had the right sign in 8, and was off by 0.63 eV (39%) on average. Most of the references rest on desorption peaks with an assumed prefactor, and are uncertain by about 15%. The largest misses, on diamond, are each for one mechanism. RPBE has no dispersion term, so can put a state that dispersion binds, as it does a large adsorbed molecule, far too high. The methods' agreement is therefore also counted without it."}], "members": [{"member": "Ge", "r²SCAN+rVV10": 1.65, "HSE06-D3(BJ)": 1.67, "rev-vdW-DF2": 1.18, "RPBE": 1.08, "ωB97M-V on a cluster": 1.8}, {"member": "Ge₀.₈₇₅Sn₀.₁₂₅", "r²SCAN+rVV10": 1.5, "HSE06-D3(BJ)": 1.51, "rev-vdW-DF2": 1.01, "RPBE": 0.87}], "agreement": {"margin": 0.03, "all methods but RPBE and ωB97M-V on a cluster": {"on_each_member's_sign": {"agree": 2, "disagree": 0}, "on_each_pair's_order": {"agree": 1, "disagree": 0}}, "all methods": {"on_each_member's_sign": {"agree": 2, "disagree": 0}, "on_each_pair's_order": {"agree": 1, "disagree": 0}}, "HSE06-D3(BJ) against r²SCAN+rVV10": {"on_each_member's_sign": {"agree": 2, "disagree": 0}, "on_each_pair's_order": {"agree": 1, "disagree": 0}, "mean_difference": 0.015, "mean_absolute_difference_as_percent_of_the_mean_size": 1.0, "mean_absolute_difference_in_changes_between_members_as_percent_of_their_mean_size": 6.7}, "rev-vdW-DF2 against r²SCAN+rVV10": {"on_each_member's_sign": {"agree": 2, "disagree": 0}, "on_each_pair's_order": {"agree": 1, "disagree": 0}, "mean_difference": -0.48, "mean_absolute_difference_as_percent_of_the_mean_size": 30.5, "mean_absolute_difference_in_changes_between_members_as_percent_of_their_mean_size": 13.3}, "RPBE against r²SCAN+rVV10": {"on_each_member's_sign": {"agree": 2, "disagree": 0}, "on_each_pair's_order": {"agree": 1, "disagree": 0}, "mean_difference": -0.6, "mean_absolute_difference_as_percent_of_the_mean_size": 38.1, "mean_absolute_difference_in_changes_between_members_as_percent_of_their_mean_size": 40.0}}}]}